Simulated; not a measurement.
{"material": "amorphous Ta₀.₇La₀.₃O₂.₂ on monolayer MoSe₂", "family": "amorphous insulators on monolayer channels", "design": {"channel": "MoSe2", "host": "Ta", "guest": "La", "share": 0.3, "nitrogen": 0}, "what": "one periodic stack of amorphous Ta₀.₇La₀.₃O₂.₂ and monolayer MoSe₂, with two interfaces", "formula": "La11Mo12Ta25H8O83Se24", "method": "A stack is periodic, with one perfect trigonal prismatic sheet of 12 formula units between the two faces of a film of the insulator. The film was melted and quenched alone by the learned potential PET-MAD, with every mass set to 25 u, and four hydrogens on each face, which extra anions balance (two H₂O in an oxide). Restraints kept it within 21 Å, the anions apart, and each hydrogen on an anion near its face. That potential, with D3's dispersion, laid the sheet on the film and set the stack's height. Then r²SCAN+rVV10 relaxed its atoms for up to about eight steps at Γ, and r²SCAN at one other k-point lined up the sheet and the film's middle by the potentials at their atoms. The insulator's edges are medians over 6 cells of the glass alone, which PET-MAD quenched and r²SCAN relaxed. They are from PBE0 with 1/ε∞ of exact exchange, in one snapshot of PET-MAD's zero-point and 300 K vibrations. The sheet is cut from the 2H crystal, as r²SCAN+rVV10 relaxes that. Its edges are the free sheet's in HSE06, each moved as spin–orbit coupling moves r²SCAN's. The code is our DFT code, but for the crystal, the spin–orbit shifts and the glass's ε∞, which are VASP's.", "check_against_measurements": {"summary": "This method failed its check, against 20 barriers for holes by photoemission on MoS₂ and WS₂ of one or more layers. A change of insulator was 1.31 eV off (root mean square), where 0.5 was allowed and predicting no change gives 1.28. The values were 1.0 eV off, and the worst, one each of TiO₂ and ZnO, 2.5 eV. Three changes of channel on silica were 0.95 eV off, against 0.57. Six conduction edges by internal photoemission were from 0.4 eV too low to 1.4 eV too high. These figures are from before hydrogen was tethered to the anions in the melt. The channel's gap, which the barrier for electrons subtracts, is unchecked, as are the density, the permittivity and the bonds.", "properties": {}}, "caveats": ["The barriers rest on the dipoles of the film's faces, which the potential and the assumed amount of hydrogen set, and the standard errors leave that out. The potential feels no long-range field, and nothing keeps a film unpolarised. So a stack's barriers are for the film's middle, between faces whose own can differ by 2 eV. An insulator that is grown on a sheet may meet it quite differently, and its screening of the sheet's gap isn't included.", "A stack has a gap if r²SCAN gives it over 0.3 eV at its one k-point. The others are averaged in, and the mean is unsound if they are the majority.", "By our own rule, a cell is partly crystallised if its cations' strongest Bragg peak is over half a perfect crystal's. Glassy ones have 0.15 to 0.4 of it, and some lie between.", "The hybrid's gaps of these glasses can miss those of real films by about 2 eV either way. Silica's is 9.9 eV against a measured 8.9 (Afanas'ev and Stesmans, 2000).", "The quick quench leaves defects in some films, such as molecules of water, or silicon with under four anions."], "this_stack": {"electron_barrier_ev": 1.323, "hole_barrier_ev": 2.608, "r2scan_gap_at_one_k_point_ev": 1.947}, "mean_of_all_stacks": {"electron_barrier_ev": 1.493, "hole_barrier_ev": 2.435, "percent_with_a_gap": 100.0}, "partly_crystallised": false, "strongest_bragg_peak_of_the_cations": 0.295, "closest_pair_across_without_hydrogen": {"atoms": "Se–O", "angstrom": 2.9}, "hydrogens_on_no_anion": 0, "oxygens_with_two_or_more_hydrogens": 1, "quench_ps": 13.8, "structure_from_learned_potential": {"lattice_angstrom": [[11.46, 0.0, 0.0], [-5.73, 9.924, 0.0], [0.0, 0.0, 25.614]], "sites_fractional": [["Mo", 0.1583, 0.6656, 0.0678], ["Se", 0.8254, 0.3312, 0.0051], ["Se", 0.8259, 0.3318, 0.1341], ["Mo", 0.3256, 0.0002, 0.0684], ["Se", 0.991, 0.6649, 0.004], ["Se", 0.9937, 0.6656, 0.1336], ["Mo", 0.1591, 0.1653, 0.0691], ["Se", 0.8257, 0.8321, 0.005], ["Se", 0.8266, 0.833, 0.1349], ["Mo", 0.3254, 0.4976, 0.0685], ["Se", 0.9916, 0.1646, 0.0047], ["Se", 0.9927, 0.1654, 0.1338], ["Mo", 0.4926, 0.8342, 0.0681], ["Se", 0.1586, 0.4977, 0.0038], ["Se", 0.1597, 0.4999, 0.1324], ["Mo", 0.4922, 0.3319, 0.0693], ["Se", 0.1577, 0.9982, 0.0042], ["Se", 0.1594, 0.9991, 0.1335], ["Mo", 0.6611, 0.6661, 0.0702], ["Se", 0.3259, 0.3315, 0.0042], ["Se", 0.3258, 0.3326, 0.1337], ["Mo", 0.8255, 0.9986, 0.0696], ["Se", 0.4956, 0.6653, 0.0056], ["Se", 0.4907, 0.6673, 0.1319], ["Mo", 0.6589, 0.1654, 0.0695], ["Se", 0.3255, 0.8334, 0.0036], ["Se", 0.3241, 0.8328, 0.1316], ["Mo", 0.8264, 0.4983, 0.0694], ["Se", 0.4935, 0.1666, 0.0043], ["Se", 0.4914, 0.1653, 0.1337], ["Mo", 0.9923, 0.8319, 0.0694], ["Se", 0.6597, 0.4994, 0.0053], ["Se", 0.6593, 0.498, 0.1342], ["Mo", 0.9916, 0.3311, 0.0692], ["Se", 0.6603, 0.9998, 0.0041], ["Se", 0.6576, 0.9982, 0.1338], ["Ta", 0.8503, 0.1354, 0.5155], ["O", 0.6529, 0.3321, 0.3594], ["O", 0.1707, 0.0715, 0.7904], ["Ta", 0.2325, 0.091, 0.5454], ["Ta", 0.1653, 0.6856, 0.8264], ["O", 0.7043, 0.9581, 0.2717], ["Ta", 0.7165, 0.8877, 0.7146], ["La", 0.977, 0.7089, 0.5517], ["O", 0.832, 0.5128, 0.4124], ["O", 0.037, 0.596, 0.4766], ["Ta", 0.2984, 0.0045, 0.7692], ["O", 0.316, 0.6681, 0.81], ["Ta", 0.9286, 0.7169, 0.6778], ["O", 0.0396, 0.5089, 0.3589], ["O", 0.7046, 0.4197, 0.5495], ["O", 0.5893, 0.7938, 0.6598], ["Ta", 0.3688, 0.2932, 0.6926], ["O", 0.8892, 0.8236, 0.8229], ["O", 0.4475, 0.2921, 0.2713], ["O", 0.7977, 0.5514, 0.7237], ["O", 0.2113, 0.1123, 0.3606], ["O", 0.4836, 0.7309, 0.4432], ["O", 0.6725, 0.7874, 0.877], ["O", 0.2306, 0.518, 0.4989], ["O", 0.6761, 0.551, 0.3068], ["O", 0.5383, 0.923, 0.8283], ["O", 0.4668, 0.5594, 0.8306], ["O", 0.4642, 0.4055, 0.747], ["O", 0.3781, 0.083, 0.5757], ["O", 0.849, 0.9825, 0.5437], ["O", 0.549, 0.0956, 0.2786], ["O", 0.1887, 0.4286, 0.6188], ["O", 0.0798, 0.8121, 0.6295], ["O", 0.7775, 0.6799, 0.5041], ["O", 0.2081, 0.8683, 0.8228], ["La", 0.0169, 0.1974, 0.639], ["O", 0.4757, 0.9349, 0.3619], ["O", 0.0691, 0.3535, 0.8345], ["O", 0.4115, 0.7187, 0.9081], ["O", 0.0702, 0.8614, 0.7286], ["O", 0.0274, 0.5191, 0.5766], ["O", 0.0052, 0.5415, 0.7949], ["O", 0.469, 0.4351, 0.3646], ["O", 0.3432, 0.1138, 0.7012], ["O", 0.7218, 0.6951, 0.3934], ["O", 0.9928, 0.584, 0.6765], ["O", 0.2478, 0.9321, 0.312], ["Ta", 0.9111, 0.3593, 0.831], ["La", 0.4246, 0.1404, 0.3484], ["O", 0.4404, 0.396, 0.6341], ["O", 0.5469, 0.9848, 0.6186], ["O", 0.81, 0.1988, 0.3743], ["O", 0.6573, 0.0328, 0.5205], ["O", 0.7706, 0.3061, 0.769], ["O", 0.9646, 0.3568, 0.6832], ["O", 0.3257, 0.8837, 0.7321], ["Ta", 0.7511, 0.298, 0.4136], ["Ta", 0.1374, 0.5366, 0.6558], ["O", 0.1272, 0.5375, 0.2589], ["Ta", 0.0996, 0.9377, 0.3345], ["O", 0.5173, 0.7552, 0.3291], ["Ta", 0.3986, 0.7422, 0.3863], ["Ta", 0.471, 0.4528, 0.2896], ["La", 0.7071, 0.8295, 0.4721], ["O", 0.874, 0.319, 0.4775], ["O", 0.8207, 0.6721, 0.6206], ["O", 0.5755, 0.4318, 0.4477], ["Ta", 0.5377, 0.9204, 0.2922], ["O", 0.5591, 0.6128, 0.2422], ["Ta", 0.6776, 0.942, 0.5969], ["O", 0.6142, 0.7729, 0.7711], ["O", 0.6659, 0.0238, 0.7335], ["O", 0.1015, 0.273, 0.4185], ["Ta", 0.6727, 0.5173, 0.3797], ["Ta", 0.0439, 0.6382, 0.4047], ["La", 0.2612, 0.4334, 0.7834], ["O", 0.2975, 0.4379, 0.2837], ["La", 0.4279, 0.5928, 0.6065], ["Ta", 0.6351, 0.5072, 0.5133], ["O", 0.8223, 0.789, 0.7186], ["O", 0.2046, 0.2787, 0.7065], ["O", 0.8085, 0.1626, 0.5909], ["O", 0.8505, 0.0631, 0.4464], ["O", 0.48, 0.509, 0.5305], ["O", 0.2933, 0.2218, 0.4941], ["O", 0.2293, 0.5488, 0.7154], ["O", 0.9035, 0.0306, 0.7463], ["Ta", 0.6292, 0.086, 0.7952], ["Ta", 0.0544, 0.4498, 0.5161], ["O", 0.9863, 0.8861, 0.2768], ["Ta", 0.9535, 0.1534, 0.3812], ["O", 0.8179, 0.9814, 0.6488], ["O", 0.7124, 0.5104, 0.8722], ["O", 0.872, 0.4175, 0.8887], ["La", 0.7661, 0.7999, 0.2994], ["La", 0.3186, 0.9107, 0.6445], ["O", 0.2859, 0.5511, 0.3715], ["O", 0.0185, 0.78, 0.3813], ["O", 0.9303, 0.9887, 0.359], ["La", 0.3226, 0.4054, 0.4489], ["O", 0.5946, 0.7827, 0.5564], ["O", 0.1545, 0.6551, 0.8937], ["Ta", 0.9904, 0.9398, 0.7716], ["O", 0.1143, 0.9218, 0.5188], ["O", 0.2774, 0.6946, 0.624], ["O", 0.0308, 0.2688, 0.3175], ["O", 0.6961, 0.3088, 0.6597], ["O", 0.4019, 0.8125, 0.2437], ["La", 0.6786, 0.6022, 0.7897], ["O", 0.7745, 0.1635, 0.841], ["O", 0.0302, 0.2754, 0.5366], ["O", 0.5988, 0.1834, 0.4448], ["Ta", 0.1528, 0.4512, 0.3166], ["Ta", 0.5036, 0.7372, 0.8453], ["O", 0.4768, 0.1166, 0.7954], ["La", 0.6193, 0.1967, 0.5763], ["Ta", 0.831, 0.4039, 0.7045], ["O", 0.1574, 0.1303, 0.6009], ["O", 0.2348, 0.7431, 0.4048], ["H", 0.3164, 0.8113, 0.2447], ["H", 0.5878, 0.1585, 0.2502], ["H", 0.1521, 0.5343, 0.2228], ["H", 0.5039, 0.6364, 0.2211], ["H", 0.3152, 0.6912, 0.9102], ["H", 0.7772, 0.4771, 0.8811], ["H", 0.6799, 0.5233, 0.9053], ["H", 0.7657, 0.8259, 0.8649]]}, "structure_after_r2scan": {"lattice_angstrom": [[11.46, 0.0, 0.0], [-5.73, 9.924, 0.0], [0.0, 0.0, 25.614]], "sites_fractional": [["Mo", 0.1789, 0.709, 0.073], ["Se", 0.8472, 0.3756, 0.0088], ["Se", 0.8456, 0.375, 0.1389], ["Mo", 0.3452, 0.0432, 0.0725], ["Se", 0.0122, 0.709, 0.0083], ["Se", 0.0134, 0.7087, 0.1387], ["Mo", 0.1787, 0.2086, 0.0739], ["Se", 0.846, 0.8753, 0.0092], ["Se", 0.8464, 0.8759, 0.1394], ["Mo", 0.3466, 0.5425, 0.074], ["Se", 0.0118, 0.2086, 0.0091], ["Se", 0.0122, 0.2082, 0.1391], ["Mo", 0.5123, 0.8766, 0.0729], ["Se", 0.1793, 0.5409, 0.009], ["Se", 0.1797, 0.5433, 0.1385], ["Mo", 0.5128, 0.3757, 0.0737], ["Se", 0.1773, 0.0421, 0.0084], ["Se", 0.1799, 0.0423, 0.1387], ["Mo", 0.6807, 0.7091, 0.0745], ["Se", 0.3457, 0.3758, 0.0089], ["Se", 0.3459, 0.3752, 0.1387], ["Mo", 0.8453, 0.0418, 0.0741], ["Se", 0.5154, 0.7089, 0.0096], ["Se", 0.5133, 0.7117, 0.1377], ["Mo", 0.6797, 0.2092, 0.0732], ["Se", 0.3452, 0.8756, 0.0076], ["Se", 0.3449, 0.8779, 0.1367], ["Mo", 0.847, 0.542, 0.0737], ["Se", 0.5135, 0.2103, 0.0081], ["Se", 0.5122, 0.2082, 0.1379], ["Mo", 0.0127, 0.8754, 0.074], ["Se", 0.6799, 0.5428, 0.0091], ["Se", 0.6806, 0.5413, 0.1387], ["Mo", 0.0124, 0.3751, 0.0742], ["Se", 0.68, 0.0427, 0.0081], ["Se", 0.6778, 0.0425, 0.1382], ["Ta", 0.892, 0.1307, 0.515], ["O", 0.6255, 0.2851, 0.3678], ["O", 0.157, 0.0597, 0.7909], ["Ta", 0.2507, 0.1044, 0.5504], ["Ta", 0.1532, 0.6705, 0.8246], ["O", 0.6776, 0.9214, 0.2603], ["Ta", 0.7104, 0.8839, 0.7152], ["La", 0.9785, 0.7146, 0.5539], ["O", 0.8152, 0.4851, 0.4109], ["O", 0.0248, 0.5941, 0.4782], ["Ta", 0.279, 0.989, 0.766], ["O", 0.3046, 0.6524, 0.8104], ["Ta", 0.9333, 0.715, 0.6796], ["O", 0.0233, 0.4661, 0.3727], ["O", 0.7093, 0.4315, 0.5494], ["O", 0.595, 0.7967, 0.6557], ["Ta", 0.3559, 0.2831, 0.6882], ["O", 0.8791, 0.8051, 0.8243], ["O", 0.4238, 0.2564, 0.2648], ["O", 0.7939, 0.5445, 0.7208], ["O", 0.1745, 0.0595, 0.35], ["O", 0.4903, 0.7467, 0.4416], ["O", 0.6607, 0.7737, 0.8757], ["O", 0.2296, 0.5273, 0.4919], ["O", 0.6525, 0.5105, 0.3043], ["O", 0.5251, 0.9059, 0.8258], ["O", 0.4585, 0.547, 0.8279], ["O", 0.4501, 0.3871, 0.7447], ["O", 0.4064, 0.1072, 0.574], ["O", 0.893, 0.9893, 0.5495], ["O", 0.5332, 0.0702, 0.269], ["O", 0.1941, 0.4323, 0.6188], ["O", 0.0893, 0.8046, 0.6332], ["O", 0.7809, 0.6831, 0.4989], ["O", 0.1979, 0.8539, 0.8202], ["La", 0.0243, 0.199, 0.6391], ["O", 0.4563, 0.9201, 0.3539], ["O", 0.0521, 0.3365, 0.8328], ["O", 0.398, 0.6996, 0.9081], ["O", 0.0661, 0.8598, 0.7297], ["O", 0.0344, 0.5253, 0.5772], ["O", 0.9921, 0.5268, 0.7929], ["O", 0.4487, 0.3883, 0.3618], ["O", 0.3356, 0.1059, 0.6992], ["O", 0.6963, 0.6611, 0.389], ["O", 0.9921, 0.5779, 0.6773], ["O", 0.2265, 0.8894, 0.2967], ["Ta", 0.8947, 0.3437, 0.8293], ["La", 0.3992, 0.1085, 0.3355], ["O", 0.441, 0.4052, 0.6352], ["O", 0.56, 0.9822, 0.6055], ["O", 0.7886, 0.1563, 0.3857], ["O", 0.6982, 0.0185, 0.5099], ["O", 0.761, 0.2925, 0.7651], ["O", 0.967, 0.3533, 0.681], ["O", 0.3109, 0.8717, 0.7274], ["Ta", 0.7465, 0.2808, 0.4195], ["Ta", 0.1419, 0.5391, 0.6564], ["O", 0.1352, 0.5337, 0.2785], ["Ta", 0.0779, 0.8876, 0.3219], ["O", 0.5125, 0.746, 0.3286], ["Ta", 0.3916, 0.7335, 0.385], ["Ta", 0.4477, 0.4149, 0.2872], ["La", 0.7169, 0.8356, 0.4645], ["O", 0.8905, 0.3163, 0.478], ["O", 0.8295, 0.6845, 0.6214], ["O", 0.5634, 0.4255, 0.4481], ["Ta", 0.5179, 0.8939, 0.2843], ["O", 0.5267, 0.5796, 0.2429], ["Ta", 0.6965, 0.9408, 0.5937], ["O", 0.6031, 0.7595, 0.7679], ["O", 0.6475, 0.0107, 0.7307], ["O", 0.1186, 0.2829, 0.3917], ["Ta", 0.6531, 0.4841, 0.3779], ["Ta", 0.0329, 0.6148, 0.4052], ["La", 0.2496, 0.4166, 0.7842], ["O", 0.2713, 0.3916, 0.2891], ["La", 0.4341, 0.5975, 0.6053], ["Ta", 0.636, 0.5124, 0.5116], ["O", 0.8223, 0.7873, 0.7194], ["O", 0.1946, 0.2716, 0.7075], ["O", 0.823, 0.1584, 0.5855], ["O", 0.9191, 0.0726, 0.4478], ["O", 0.4772, 0.5092, 0.5286], ["O", 0.2807, 0.2183, 0.4946], ["O", 0.2274, 0.5425, 0.7166], ["O", 0.8831, 0.0187, 0.7535], ["Ta", 0.61, 0.0705, 0.7936], ["Ta", 0.0579, 0.4539, 0.5163], ["O", 0.9535, 0.8467, 0.2696], ["Ta", 0.9398, 0.1305, 0.373], ["O", 0.8243, 0.9849, 0.6515], ["O", 0.6986, 0.501, 0.8695], ["O", 0.8566, 0.4063, 0.8859], ["La", 0.7331, 0.7646, 0.295], ["La", 0.3365, 0.9178, 0.641], ["O", 0.2915, 0.5424, 0.3748], ["O", 0.994, 0.7396, 0.3714], ["O", 0.877, 0.9544, 0.3533], ["La", 0.3211, 0.4033, 0.4491], ["O", 0.6247, 0.7817, 0.5536], ["O", 0.1431, 0.6429, 0.8921], ["Ta", 0.9742, 0.9271, 0.7742], ["O", 0.1384, 0.9294, 0.5295], ["O", 0.2865, 0.6968, 0.6255], ["O", 0.9854, 0.2399, 0.3098], ["O", 0.7049, 0.3067, 0.653], ["O", 0.3764, 0.7731, 0.2406], ["La", 0.6653, 0.5875, 0.7857], ["O", 0.7529, 0.1511, 0.8402], ["O", 0.058, 0.2884, 0.5364], ["O", 0.6189, 0.2001, 0.4674], ["Ta", 0.1378, 0.4093, 0.3281], ["Ta", 0.4913, 0.7229, 0.8453], ["O", 0.4587, 0.1001, 0.7938], ["La", 0.6444, 0.2018, 0.5641], ["Ta", 0.8295, 0.3964, 0.7019], ["O", 0.1923, 0.1487, 0.6109], ["O", 0.2214, 0.7271, 0.4018], ["H", 0.2879, 0.7632, 0.2464], ["H", 0.5753, 0.1295, 0.2397], ["H", 0.1589, 0.5395, 0.2419], ["H", 0.4742, 0.6039, 0.2203], ["H", 0.3018, 0.6752, 0.9097], ["H", 0.7607, 0.465, 0.8787], ["H", 0.6712, 0.5226, 0.9021], ["H", 0.755, 0.8057, 0.8667]]}, "definitions": "The barrier for holes is the channel's valence edge less the insulator's, and that for electrons is the insulator's conduction edge less the channel's. By our own rule, the glass's valence edge passes over one filled level for every 20 anions, which in oxides usually puts it 0.2 to 0.7 eV under the highest, and with nitrogen can put it further. Its conduction edge passes over up to as many empty levels that are spread over fewer than ten atoms.", "run_times": ["r²SCAN and HSE06 on the channel in our DFT code, 2 runs (3 to 12 atoms): 10 to 58 s each on 16 vCPUs (AMD EPYC).", "melt, quench and vibrations of the glass with PET-MAD, 6 runs (96 atoms): 793 to 2,011 s each on 4 vCPUs (AMD EPYC, Intel Xeon).", "r²SCAN relaxation of the glass in our DFT code, 6 runs (96 atoms): 142 to 574 s each on 16 vCPUs (AMD EPYC, Intel Xeon).", "levels of the glass in our DFT code, once with HSE06 and twice with dielectric-dependent PBE0, 6 runs (96 atoms): 222 to 411 s each on 16 vCPUs (AMD EPYC, Intel Xeon).", "melt and quench of the film with PET-MAD, 16 runs (127 atoms): 1,519 to 6,025 s each on 4 vCPUs (AMD EPYC).", "relaxation of the sheet on the film with PET-MAD and D3, 16 runs (163 atoms): 392 to 1,162 s each on 4 vCPUs (AMD EPYC).", "r²SCAN+rVV10 relaxation of the stack in our DFT code, 16 runs (163 atoms): 99 to 319 s each on 16 vCPUs (AMD EPYC, Intel Xeon)."]}